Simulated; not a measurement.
{"formula": "RbAgZrBr6", "space_group": "P-31c", "property": "effective masses", "method": {"name": "r²SCAN+rVV10 without spin–orbit coupling or phonons, as the bare bands' conductivity masses, averaged over each edge's carriers at 300 K", "program": "The DFT code and BoltzTraP2 26.3.1"}, "notes": ["A carrier's mass is the harmonic mean over directions.", "The distance to the next band is the least at one k-point, among the states within 0.1 eV of the edge.", "A density-of-states mass gives the effective density of states at 300 K, and can lie under the conductivity mass where a band isn't parabolic.", "Spin–orbit coupling splits a degenerate valence top, and can make the holes' density-of-states mass lighter.", "Values are capped at 50 mₑ. A heavier mass is only rough, and the interpolation's noise can make it far too light.", "The remaining notes are on the crystal's structure and ground state.", "r²SCAN+rVV10 puts Cu's and Ag's filled d levels too high, so such a compound's gap is typically 1 to 2 eV too narrow, and can close."], "caution": "Some of these results are doubtful; see the notes after them.", "values": {"electron_mass_mₑ": 3.2, "electron_masses_by_direction_mₑ": {"in the ab plane": 2.4, "along c": 9.4}, "electron_density_of_states_mass_mₑ": 2.7, "effective_density_of_conduction_states_at_300_K_per_cm3": 1.1e+20, "conduction_bottom_at": "Γ", "distance_to_the_next_conduction_band_eV": 0.0, "hole_mass_mₑ": 9.8, "hole_masses_by_direction_mₑ": {"in the ab plane": 7.0, "along c": "over 50"}, "hole_density_of_states_mass_mₑ": 16, "effective_density_of_valence_states_at_300_K_per_cm3": 1.6e+21, "valence_top_at": "Γ", "distance_to_the_next_valence_band_eV": 0.0}, "structure": {"cell": {"a": 7.224, "c": 13.992}, "sites": [["Rb", "2b", 0, 0, 0], ["Ag", "2c", "1/3", "2/3", 0.25], ["Zr", "2d", "2/3", "1/3", 0.25], ["Br", "12i", 0.0229, 0.3888, 0.6391]], "relaxed_in": "r²SCAN+rVV10", "starting_structure": "a calculated one from the Alexandria database"}, "ground_state": {"method": "r²SCAN+rVV10", "program": "dft", "energy_above_hull_meV_per_atom": 54, "magnetic_order": "none"}, "notes_on_the_results": {"notes": ["Holes, whose edge lies at Γ: 6.95 mₑ in the ab plane and 57 along c, with a harmonic mean of 9.83. Their density-of-states mass, with all bands and valleys, is 15.7 mₑ. Two bands meet at the edge, to within 5 meV."], "on_the_method": {"known_error": "We have no test on bands as narrow as its electrons' and holes', whose masses depend strongly on the functional, and whose real carriers often hop as small polarons."}}, "run_times": {"this_property": ["r²SCAN+rVV10 single point with band energies, 4 runs (18 atoms, 32 k-points): from 13 s (bands at 17 k-points) to 57 s (bands at 320 k-points) on 16 vCPUs (Intel Xeon), summing to 2.6 min.", "r²SCAN+rVV10 single point with band energies (18 atoms, 32 k-points, bands at 1 k-point): 9 s on 4 vCPUs (AMD EPYC).", "BoltzTraP2, band interpolation and Boltzmann transport (18 atoms, 10 bands, 81 irreducible k-points): 4 s on 4 vCPUs (AMD EPYC).", "Together these used 42 vCPU-minutes."]}}